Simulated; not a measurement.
{"step": "HCO* → CH* + O*", "face": "RhAl(110)", "about": "Part of a network of reactions for the thermal atomic layer deposition of RhAl on itself. The slab was cut from the crystal at rev-vdW-DF2's lattice (a = 2.990 Å), and is 6.4 Å thick, with its lowest 50% of atoms held and Al and Rh outermost. In rev-vdW-DF2 it had the lowest surface energy of 8 endings of 5 low-index faces that aren't polar, each in its smallest cell, at chemical potentials midway between those of the film's equilibria with its two neighbouring solids. In rev-vdW-DF2's tests of this slab with Cl, CO and an adatom, a finer k-mesh than the energies' moved an energy of adsorption by up to 0.04 eV (2.3%), a wider cell (where the site was the same) by 0.009 eV (0.5%), and more held layers by 0.06 eV (3.7%), where the percentages are of those energies' mean size.", "method": "Plane-wave PAW DFT in our DFT code. rev-vdW-DF2 made the structures and vibrations, from starts that learned potentials proposed, and r²SCAN+rVV10, optB88-vdW and RPBE are single points on those structures. optB88-vdW is close kin to rev-vdW-DF2, so their agreement shows little, and RPBE has no dispersion, so it binds large fragments too weakly. A star marks what is adsorbed. Each fragment is alone in its cell on a clean face, where a film that grows is crowded and rough. Energies are electronic, with no zero-point energy unless they say so. The slab is Al32Rh32, with its lowest 32 atoms held, in a cell of 1.01 nm² by 22.5 Å, with a dipole correction. Its k-mesh is 2×2 shifted for structures and 3×3 for energies, which are extrapolated from a Gaussian smearing of 0.2 eV. Each energy had a search for lower electronic states. rev-vdW-DF2's also tested for a magnet, and the other methods have spin only where it found one. Wavenumbers are with the slab held still, so by the reduced mass the stretch of a bond to one of its atoms is too low, by up to about half where that atom is much the lighter. Reactants and products are each at their lowest found, and apart, from runs that aren't among those timed here. Atoms count as bonded within 1.22 times the sum of their covalent radii plus 0.1 Å, and hollows of different stacking aren't told apart.", "search": "The learned potential PET-MAD began 18 scans and 40 guesses with the bonds half made, and refined the lowest, which it also tried at 24 other places. Another learned potential climbed from 32 copies of the lowest tops. DFT tried 3 of the lowest paths, and a lower one may exist. Moves between sites and conformers are taken to be faster than the step. One calculator jumped between all these structures, which is the likely cause of any warning on its trajectory's energy.", "known_errors": ["Against 15 barriers of small molecules on Ru, Rh, Ir and NiAl, derived from measurements (three are those of functionals that match molecular beams, one of them RPBE), the mean absolute error was 0.41 eV (46% of the mean size) in rev-vdW-DF2, 0.50 (55%) in r²SCAN+rVV10, 0.35 (39%) in optB88-vdW and 0.16 (18%) in RPBE. On average rev-vdW-DF2 put the 7 from the gas 0.56 eV (77%) too low, the 5 splittings on the surface 0.29 eV (31%) too low and the 3 recombinations 0.28 eV (22%) too high. In rev-vdW-DF2, 29 differences between them of over 0.2 eV (0.87 on average) were 58% off, and 86% had the right sign. So rev-vdW-DF2 missed our pass mark (0.2 eV and 25%, with differences under 50% off and 85% right in sign). RPBE met it. Trends between faces are barely tested. No measured case had a halogen, a precursor or a large ligand, or was on Mo or a silicide.", "A random 162 steps were searched again on PET-MAD alone, about three times as hard and from another seed. In rev-vdW-DF2 its top was over 0.1 eV lower (about 14% of a typical barrier) in 24, and that much higher in 11. Only 10 of the lower ones were converged saddles that lead to the products, and those were at most 0.5 eV lower.", "As a test of the program alone, VASP made r²SCAN+rVV10 single points on the same structures for 1099 steps of smaller fragments without spin. Its barriers differed from our DFT code's by a mean 0.004 eV (0.6% of their mean size), and by at most 0.03."], "outcome": "The top is a saddle that was converged on DFT's forces, with a negative curvature along its mode. DFT relaxations from its two sides gave the structures before and after it. Those could stop at 0.05 eV/Å, so either may be a shelf and no true minimum.", "top_above_the_reactants_eV": {"rev-vdW-DF2": 1.07, "r²SCAN+rVV10": 1.14, "optB88-vdW": 1.08, "RPBE": 1.31, "range": "0.24 eV, 21% of their mean size (0.07 eV without RPBE)"}, "reaction_energy_eV": {"rev-vdW-DF2": -0.17, "r²SCAN+rVV10": -0.28, "optB88-vdW": -0.29, "RPBE": 0.11, "range": "0.40 eV, 188% of their mean size (0.12 eV without RPBE)", "signs": "differ, but only by RPBE's"}, "rates": {"about": "By transition-state theory, at kT/h over the highest in free energy of the top and the two sides, with no tunnelling, diffusion or count of equivalent paths. Where two fragments meet, a constant is per site, and is to be multiplied by both coverages. The adsorbate's atoms vibrate harmonically on a rigid slab, with imaginary modes and those under 50 cm⁻¹ raised to that, which understates the entropy of what is loosely bound.", "°C": [200, 300, 400], "forward": {"rev-vdW-DF2_zero_point_change_to_the_top_eV": -0.07, "rev-vdW-DF2_prefactor_over_the_top_at_300_°C_per_s": "3.7e+12", "log10_rate_constant_per_s": {"rev-vdW-DF2": [1.9, 3.8, 5.1], "r²SCAN+rVV10": [1.1, 3.1, 4.6], "optB88-vdW": [1.7, 3.7, 5.0], "RPBE": [-0.7, 1.7, 3.3], "range": [2.6, 2.1, 1.8], "range_without_RPBE": [0.8, 0.7, 0.5]}}, "backward": {"rev-vdW-DF2_zero_point_change_to_the_top_eV": -0.01, "rev-vdW-DF2_prefactor_over_the_top_at_300_°C_per_s": "6.4e+12", "log10_rate_constant_per_s": {"rev-vdW-DF2": [-0.3, 2.0, 3.6], "r²SCAN+rVV10": [-2.3, 0.4, 2.2], "optB88-vdW": [-1.7, 0.8, 2.6], "RPBE": [0.1, 2.4, 3.9], "range": [2.4, 2.0, 1.7], "range_without_RPBE": [2.0, 1.6, 1.4]}}}, "in_rev-vdW-DF2": {"apart": {"HCO*": "C to 1 Al and 1 Rh; O to 1 Al", "CH*": "C to 2 Al and 2 Rh", "O*": "O to 2 Al and 1 Rh"}, "along_the_path": {"before": {"eV_against_the_top_on_the_structures_mesh": -1.11, "parting_C1–O3_Å": 1.28, "bonded": "C to 1 Al and 1 Rh; O to 1 Al"}, "top": {"eV_against_the_top_on_the_structures_mesh": 0.0, "parting_C1–O3_Å": 1.81, "bonded": "C to 1 Al and 2 Rh; O to 2 Al and 1 Rh"}, "after": {"eV_against_the_top_on_the_structures_mesh": -1.02, "parting_C1–O3_Å": 3.01, "bonded": "C to 1 Al and 2 Rh; O to 2 Al and 1 Rh"}}, "at_the_top": {"bonds_to_the_slab_Å": {"C1–Rh(s)": [1.98, 2.01], "C1–Al(s)": [2.5], "O3–Al(s)": [1.84, 2.05], "O3–Rh(s)": [2.23]}, "own_bonds_Å": {"C1–H2": 1.1}, "bader_charge_e": -1.42, "bader_charges_e": {"C1": -0.25, "H2": 0.11, "O3": -1.27}, "work_function_eV": {"clean": 5.05, "with_it": 4.87}, "d_band_centre_of_the_bonded_atoms_when_clean_eV": -1.61, "largest_move_of_a_slab_atom_Å": 0.24, "wavenumbers_cm-1": "456i 202 329 401 459 554 693 963 3030", "structure_Å": "C1 0.00 0.00 1.29; H2 -0.26 0.00 2.36; O3 0.52 -1.73 1.20; Al(s) 1.83 -1.16 0.03; Rh(s) 0.71 1.24 -0.07; Rh(s) -1.09 -0.93 -0.12; Al(s) 0.02 -3.41 0.13"}}, "run_times": ["a search for a fragment's poses with the learned potential PET-MAD (67 atoms): 86 s on 16 vCPUs (AMD EPYC).", "a search for a step's saddles with the learned potential PET-MAD (67 atoms): 493 s on 16 vCPUs (Intel Xeon).", "rev-vdW-DF2 search for a saddle and its ends in our DFT code, with the learned potential PET-MAD choosing the steps, 2 runs (67 atoms): 352 to 461 s each on 16 vCPUs (AMD EPYC).", "rev-vdW-DF2 relaxation of a slab in our DFT code (64 atoms): 21 s on 16 vCPUs (AMD EPYC).", "rev-vdW-DF2 single point on a slab in our DFT code, with a search for lower electronic states, 3 runs (64 to 67 atoms): 12 to 145 s each on 16 vCPUs (AMD EPYC).", "r²SCAN+rVV10 single point on a slab in our DFT code, with a search for lower electronic states, 2 runs (64 to 67 atoms): 55 to 224 s each on 16 vCPUs (AMD EPYC, Intel Xeon).", "optB88-vdW single point on a slab in our DFT code, with a search for lower electronic states, 2 runs (64 to 67 atoms): 19 to 30 s each on 16 vCPUs (AMD EPYC).", "RPBE single point on a slab in our DFT code, with a search for lower electronic states, 2 runs (64 to 67 atoms): 16 to 27 s each on 16 vCPUs (AMD EPYC).", "searches for saddles and their ends with a learned potential, and not DFT (67 atoms): 14 s on one shared H100.", "rev-vdW-DF2 force constants of an adsorbate by finite differences in our DFT code (67 atoms): 139 s on 16 vCPUs (AMD EPYC)."]}